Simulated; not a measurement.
{"formula": "Ag3PS4", "space_group": "Pmn2_1", "property": "point defect", "of": {"defect": "interstitial S"}, "method": {"name": "r²SCAN supercell at one k-point, searched from several starting structures in PBEsol, corrected for its size, and set against HSE06's band edges", "program": "VASP 6.6.1, with our DFT code for the band edges and the permittivity, and pydefect 0.10.1 for the correction", "known_error": "This sort of defect wasn't checked systematically, but donors' levels deeper than 0.1 eV were 0.4 eV from measured ones on average, and anion vacancies' 0.6 eV; formation energies were 0.5 eV off for Schottky and Frenkel pairs, nearly all in halides, and a like calculation of neutral oxygen vacancies was 0.8 eV off."}, "notes": ["Charges from +2 to −2 were calculated, in a supercell of 48 atoms whose images lie 9.5 Å apart. There, at one mean-value k-point, away from Γ, VASP relaxed 16 defect structures with PBEsol, and then, with r²SCAN, the best at each charge that the defect held. A relaxation stops, often at its first step in the second functional, once it is predicted to gain under 4 meV more in the first or 8 meV in the second, and that gain is counted. One that runs out of steps may have up to 50 meV left. The size correction (after Kumagai and Oba) uses a static permittivity of 8.8 to 9.7 by axis.", "Each charge's spin was chosen in PBEsol, at a k-point that splits degenerate levels, so a higher one may be the true one. Only its likeliest places were calculated, so a lower one may have been missed. Only the nearest neighbours are listed, so longer bonds may be left out.", "The remaining notes are on the crystal's structure and ground state.", "r²SCAN puts Cu's and Ag's filled d levels too high, so such a compound's gap is typically 0.6 to 1.1 eV too narrow, and can close."], "caution": "Some of these results are doubtful; see the notes after them.", "structure": {"cell": {"a": 7.64, "b": 6.902, "c": 6.518}, "sites": [["Ag", "2a", 0, 0.1469, 0], ["Ag", "4b", 0.2245, 0.3006, 0.4476], ["P", "2a", 0, 0.806, 0.4711], ["S", "2a", 0, 0.0776, 0.6022], ["S", "2a", 0, 0.8084, 0.157], ["S", "4b", 0.2202, 0.6577, 0.5694]], "relaxed_in": "r²SCAN", "starting_structure": "a measured one from the Crystallography Open Database"}, "values": {"stable_charges": null, "transition_levels": null, "formation_energy_with_fermi_level_at_valence_band_top_eV": null, "formation_energy_with_fermi_level_in_mid_gap_eV": null}, "ground_state": {"method": "r²SCAN", "program": "our DFT code", "energy_above_hull_meV_per_atom": 0, "magnetic_order": "none"}, "notes_on_the_results": {"notes": ["The band edges are HSE06's, by our DFT code, 2.2 eV apart. Aligned by the mean electrostatic potential, HSE06's valence-band top lies 0.50 eV below r²SCAN's, and its conduction-band bottom 0.24 eV above r²SCAN's, whose gap is 1.51 eV with the supercell's settings. Unless it is said below, a deep level stays put while those edges move, so its depth changes by that edge's shift.", "The defect's levels aren't settled, since at a charge of −2 the whole cell rearranged. Started from the same rearrangement, the perfect supercell gains nothing that matters in PBEsol, so the rearrangement is the defect's own, and reaches too far for this cell.", "The study goes on without counting those runs of the defect, so none of the numbers below is settled. That leaves no calculated state at a charge of −2, though one there may be stable. It may lie far lower, so any formation energy below may be far too high, and any charge beyond those that were calculated is a guess. As the Fermi level rises through the gap, the defect's charge goes from +2 to +1, then 0. (+2/+1) lies 0.03 eV above the valence-band top and 2.21 eV below the conduction-band bottom. (+1/0) lies 0.26 eV above the valence-band top and 1.98 eV below the conduction-band bottom.", "At a charge of 0, it has 1 S at 2.02 Å, and one S atom has moved 1.0 Å away from it. At a charge of +1, with one unpaired electron and 53% of the atoms' spin on two S and one Ag, it has 1 S at 1.99 Å, and one Ag atom has moved 0.9 Å away from it. At a charge of +2, it has 1 S at 1.97 Å, and one Ag atom has moved 0.9 Å away from it.", "Formation energy, not settled: 0.99 eV with the Fermi level in mid-gap (0.71 eV at the valence-band top and 0.99 eV at the conduction-band bottom), under the conditions of growth that favour the defect most, with a chemical potential, counted from the element at 0 K, of 0.00 eV for S, in equilibrium with elemental S. Under the conditions that favour it least, it costs 0.51 eV more.", "At a charge of +1 the defect can capture an electron from the conduction-band bottom, which frees 1.98 eV. Its luminescence isn't settled, since its levels aren't, so these numbers are only for information. The atoms then rearrange, by 30.4 amu^½ Å in mass-weighted distance, and give 0.56 eV to phonons, so the emission peaks at 1.42 eV. Of that relaxation, 0.08 eV is the correction for the cell's size, mostly for the ions' polarisation beyond it. The motion and its forces are only those within the cell. An atom moves by 1.5 Å or more, so that distance is too long if a like site lies nearer. By the forces that set off that motion, the phonons' mean energy is 20 meV, and so the Huang–Rhys factor is 28. That makes the band 0.25 eV wide at half its height in the cold, and 0.41 eV at 300 K. The two states' parabolas cross 0.89 eV up, which is the classical barrier to capture without light. Any error in HSE06's gap passes into these energies.", "That near the valence-band top, and at so high a charge, (+2/+1) may not lie in the gap at all, given the error of the correction for the cell's size. (+1/0) lies inside r²SCAN's own valence band, and is in the gap only if it really stays put while that edge moves to HSE06's.", "These further numbers aren't settled. A state at a charge of −2 isn't counted, since the whole cell rearranged. If it is counted, then by r²SCAN's own states, at +2, +1, 0, −1 and −2, the uncounted state at a charge of −2 misses being stable by 0.04 eV."]}, "run_times": {"this_property": ["Our DFT code, r²SCAN single point (16 atoms, 36 k-points): 15 s on 4 vCPUs (AMD EPYC).", "Our DFT code, HSE06 single point (16 atoms, 36 k-points): 75 s on 16 vCPUs (AMD EPYC).", "Our DFT code, r²SCAN single point with band energies (16 atoms, 54 k-points, bands at 4 k-points): 18 s on 4 vCPUs (AMD EPYC).", "Our DFT code, r²SCAN DFPT Γ-point phonons, permittivity and Born charges with their ground state (16 atoms, 48 k-points, further k-points of its own for the field's response): 1.9 min on 16 vCPUs (AMD EPYC).", "pydefect, finite-size charge corrections, 16 runs: 2 to 3 s each on 4 vCPUs (Intel Xeon), summing to 33 s.", "Its runs, timed or not, include those on the perfect crystal, and any on an element, but not those behind its hull of competing phases."]}}